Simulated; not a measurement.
{"formula": "Pb(SeH)Br", "space_group": "C2/m", "property": "spin–orbit splittings at the band edges", "method": {"name": "r²SCAN with spin–orbit coupling", "program": "dft", "known_error": "In our tests on 11 semiconductors with no atom heavier than tellurium, r²SCAN's split-off energies were typically 5% under the measured ones (in Carrier and Wei, arXiv:cond-mat/0403409), while its gaps are usually too narrow, and its spin splittings have had only one test against measurement (Sakano et al., arXiv:1205.3005)."}, "notes": ["The bands, and so the gap, were made self-consistent with spin–orbit coupling, with no atom moved.", "The crystal has an inversion, which with time reversal keeps every level twofold, so no band's spins are split.", "Coordinates of k are in the reciprocal axes of the conventional cell.", "The remaining notes are on the crystal's structure and ground state.", "Without spin–orbit coupling, the gap in r²SCAN+rVV10 of a compound of Pb, Bi or Po can be far wider than the real one, as it is in PbTe and Bi₂Te₃.", "With spin–orbit coupling a gap in r²SCAN+rVV10 is usually too narrow, so it needn't be nearer the real one than the gap without."], "structure": {"cell": {"a": 11.537, "b": 4.338, "c": 9.093, "beta": 116.75}, "sites": [["Pb", "4i", 0.1792, 0, 0.1878], ["H", "4i", 0.0801, 0, 0.6451], ["Se", "4i", 0.1809, 0, 0.5884], ["Br", "4i", 0.4064, 0, 0.1214]], "relaxed_in": "r²SCAN+rVV10", "starting_structure": "a calculated one, made by putting other elements into a structure from the Materials Project or the Crystallography Open Database and relaxing it with the learned potential PET-OMat"}, "values": {"r²SCAN_gap_without_the_coupling_eV": 2.02, "r²SCAN_gap_with_the_coupling_eV": 1.72, "valence_top_at": "near k = (0.99, 0.12, 0.01)", "conduction_bottom_at": "zone-boundary point k = (1, 0, 0)", "valence_spin_splitting_meV": 0, "valence_spin_splitting_coefficient_α_eV_Å": 0, "conduction_spin_splitting_meV": 0, "conduction_spin_splitting_coefficient_α_eV_Å": 0}, "ground_state": {"method": "r²SCAN+rVV10", "program": "dft", "energy_above_hull_meV_per_atom": 27, "magnetic_order": "none"}, "notes_on_the_results": {"notes": ["Without the coupling, neither edge is a threefold level that lies clear of the other bands, so no split-off energy is given."]}, "run_times": {"this_property": ["r²SCAN single point, 2 runs (8 atoms): 8 s (48 k-points) and 24 s (240 k-points) on 4 vCPUs (Intel Xeon).", "r²SCAN single point with band energies, 2 runs (8 atoms, 48 k-points): 11 s (bands at 20 k-points) and 22 s (bands at 106 k-points) on 4 vCPUs (Intel Xeon).", "r²SCAN+SOC single point with band energies (8 atoms, 48 k-points, with a search for the band edges over many further k-points): 7 s on 16 vCPUs (AMD EPYC).", "Together these used 6.2 vCPU-minutes."]}}